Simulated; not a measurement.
{"formula": "CeAgBr6", "space_group": "P-1", "property": "Bader charges", "method": {"name": "r²SCAN+rVV10, with Bader's analysis of the density", "program": "our DFT code", "known_error": "In our tests on over 100 crystals, our DFT code's and VASP's mean charges of an element differed by 0.01 e in the median, and by about 0.3 e at most, in perchlorates, where our DFT code's match a calculation with all the electrons."}, "notes": ["Sites are numbered by element in the order of the structure's list, and are given only where an element's atoms differ by 0.05 e or more.", "A Bader charge is not an oxidation state: in a salt it's usually smaller, and in an alloy it also counts how the atoms share the space.", "Our own script averages the atoms' charges, and gives any maximum of the density on a bond between two like atoms of a non-metal or metalloid to those atoms.", "The remaining notes are on the crystal's structure and ground state.", "r²SCAN leaves the 4f electron of trivalent Ce at the Fermi level, which can make an insulator a metal. A partly filled 4f shell has several states in r²SCAN, and a calculation can end in one that is up to 0.1 eV per atom above the lowest.", "r²SCAN+rVV10 can choose the wrong magnetic order, or give one to a crystal that really has none."], "caution": "The crystal's structure or ground state is in some doubt; see the notes after the results.", "values": {"mean_charges_e": {"Ag": 0.62, "Ce": 2.02, "Br": -0.44}, "charges_of_unlike_sites_e": {"Br1": -0.41, "Br2": -0.42, "Br3": -0.5}, "mean_basin_volumes_Å3": {"Ag": 18.4, "Ce": 18.7, "Br": 37.1}}, "structure": {"cell": {"a": 6.583, "b": 6.62, "c": 6.946, "alpha": 78, "beta": 86.72, "gamma": 61.86}, "sites": [["Ag", "1a", 0, 0, 0], ["Ce", "1b", 0, 0, 0.5], ["Br", "2i", 0.0168, 0.3173, 0.7106], ["Br", "2i", 0.3018, 0.0335, 0.2044], ["Br", "2i", 0.354, 0.6575, 0.7483]], "relaxed_in": "r²SCAN+rVV10", "starting_structure": "a calculated one from the Alexandria database"}, "ground_state": {"method": "r²SCAN+rVV10", "program": "our DFT code", "energy_above_hull_meV_per_atom": 56, "magnetic_order": "antiferromagnetic"}, "notes_on_the_results": {"notes": ["The remaining notes are on the crystal's structure and ground state.", "The crystal's relaxation began in space group C2/m with 8 atoms in the primitive cell, and didn't keep that symmetry.", "Against the structure on which the magnetic orders were first compared, the lowest one's relaxation strains the crystal by up to 8.3% and shifts atoms by up to 0.33 Å.", "In r²SCAN+rVV10, a gap as narrow as this crystal's is often half the real one, or less.", "Its Ce comes out tetravalent, with no moment, which is doubtful in a compound without N, O, F or Cl: in our tests Ce was trivalent in all 30 such compounds that had a gap and a measured structure, though most of their formulas ask for that. So the real crystal, if it exists, may have moments on Ce, and then a narrower gap or none, whatever the method's usual error."]}, "run_times": {"this_property": ["Our DFT code, r²SCAN+rVV10 single point with Bader charges (16 atoms, 224 k-points, spin-polarised): 4.3 min on 16 vCPUs (Intel Xeon)."]}}